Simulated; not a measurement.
{"formula": "AgScP2S6", "space_group": "P-31c", "property": "dielectric response", "method": {"name": "r²SCAN perturbation theory for the field, and r²SCAN+rVV10 finite displacements for the vibrations, at 0 K", "program": "dft", "known_error": "In our tests against measurements, in r²SCAN, electronic permittivities over 5, in transition metals' compounds, were typically 16% too high (12 crystals), and static ones under 20 in those compounds were 13% off (10, mostly measured at room temperature)."}, "notes": ["The indices and the reflectance, at normal incidence, hold well below the gap and above the vibrations, and the polarisability is by Clausius and Mossotti's relation. A single permittivity is a mean over directions, and the single index and the reflectance follow from the mean electronic permittivity. The principal indices are listed lowest first, and the birefringence is their spread.", "Tensors have x along a and y in the plane of a and b, and a Born tensor is that of the atom at its site's listed position, with a row for each direction of the field.", "The listed frequencies are harmonic, at Γ and transverse, with each degenerate set given once. Stability away from Γ wasn't calculated.", "The remaining notes are on the crystal's structure and ground state.", "r²SCAN+rVV10 puts Cu's and Ag's filled d levels too high, so such a compound's gap is typically 0.6 to 1.1 eV too narrow, and can close."], "structure": {"cell": {"a": 6.163, "c": 12.914}, "sites": [["Ag", "2c", "1/3", "2/3", 0.25], ["Sc", "2a", 0, 0, 0.25], ["P", "4f", "1/3", "2/3", 0.6644], ["S", "12i", 0.0303, 0.3383, 0.621]], "relaxed_in": "r²SCAN+rVV10", "starting_structure": "a measured one from the Crystallography Open Database"}, "values": {"static_permittivity": 10.0, "electronic_permittivity": 6.14, "ionic_permittivity": 3.89, "refractive_index": 2.48, "principal_refractive_indices": [2.122, 2.639, 2.639], "birefringence": 0.517, "reflectance_below_the_gap": 0.181, "electronic_polarisability_Å3_per_formula_unit": 32.0, "static_permittivity_tensor": [[12.4, 0, 0], [0, 12.4, 0], [0, 0, 5.39]], "electronic_permittivity_tensor": [[6.96, 0, 0], [0, 6.96, 0], [0, 0, 4.5]], "born_charges_e": [{"site": "Ag", "mean": 1.16, "tensor": [[1.35, 0, 0], [0, 1.35, 0], [0, 0, 0.8]]}, {"site": "Sc", "mean": 3.26, "tensor": [[3.91, 0, 0], [0, 3.91, 0], [0, 0, 1.96]]}, {"site": "P", "mean": 2.37, "tensor": [[3.26, -0.4, 0], [0.4, 3.26, 0], [0, 0, 0.6]]}, {"site": "S", "mean": -1.53, "tensor": [[-1.29, -0.22, -0.1], [-0.17, -2.63, 0.33], [-0.09, 0.05, -0.66]]}], "infrared_active_frequencies_cm-1": [31, 49, 120, 132, 179, 190, 201, 232, 258, 285, 354, 446, 561, 566], "permittivity_that_each_adds": [0.15, 0.96, 0.03, 0.04, 0.06, 0.78, 0.0, 0.28, 0.2, 0.76, 0.08, 0.02, 0.02, 0.5], "other_optical_frequencies_cm-1": [27, 28, 54, 62, 122, 137, 177, 178, 183, 186, 199, 230, 248, 256, 262, 288, 363, 382, 383, 449, 560, 566, 567, 567], "highest_polar_longitudinal_frequency_cm-1": 599}, "ground_state": {"method": "r²SCAN+rVV10", "program": "dft", "energy_above_hull_meV_per_atom": 0, "magnetic_order": "none"}, "notes_on_the_results": {"notes": ["Of the 3.89 that the ions add to the mean permittivity, 0.96 comes from the vibration at 49 cm⁻¹ (kinetic energy 72% Ag and 17% S), 0.78 from that at 190 cm⁻¹ (92% S) and 0.76 from that at 285 cm⁻¹ (66% S and 28% Sc). The lowest vibration that adds 0.1 or more is at 31 cm⁻¹ (66% Ag and 18% S), and adds 0.15. The polar vibrations' mean frequency, weighted by what each adds and taken over inverse squares, is 81 cm⁻¹.", "The lowest optical vibration's kinetic energy is 52% Ag and 31% S, and the highest one's 78% P and 22% S.", "The structure's symmetry forbids piezoelectricity."]}, "run_times": {"this_property": ["r²SCAN+rVV10 finite-difference Γ-point phonons with their ground state (20 atoms, 48 k-points): 4.0 min on 16 vCPUs (AMD EPYC).", "r²SCAN DFPT permittivity and Born charges with their ground state (20 atoms, 48 k-points, 288-point k-mesh for the field's response in a reduced basis): 3.7 min on 16 vCPUs (AMD EPYC).", "Together these used 2.0 vCPU-hours."]}}